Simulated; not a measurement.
{"formula": "MgZnTe2", "space_group": "R3m", "property": "dielectric response", "method": {"name": "r²SCAN perturbation theory for the field, and r²SCAN+rVV10 finite displacements for the vibrations, at 0 K", "program": "dft", "known_error": "In our tests against measurements, in r²SCAN, electronic permittivities of main-group and closed-shell compounds were typically 4% too high (65 crystals), and static ones under 20 were 4% off (85, mostly measured at room temperature)."}, "notes": ["The indices and the reflectance, at normal incidence, hold well below the gap and above the vibrations, and the polarisability is by Clausius and Mossotti's relation. A single permittivity is a mean over directions, and the single index and the reflectance follow from the mean electronic permittivity. The principal indices are listed lowest first, and the birefringence is their spread.", "Tensors have x along a and y in the plane of a and b, and a Born tensor is that of the atom at its site's listed position, with a row for each direction of the field. An element's sites are numbered in the structure's order.", "The listed frequencies are harmonic, at Γ and transverse, with each degenerate set given once. Stability away from Γ wasn't calculated.", "The static permittivity is for a cell that keeps its shape, so it leaves out any part from a piezoelectric strain.", "The values leave out spin–orbit coupling.", "The remaining notes are on the crystal's structure and ground state.", "The gap in r²SCAN+rVV10 is typically 20 to 30% too narrow, by our tests.", "With spin–orbit coupling a gap in r²SCAN+rVV10 is usually too narrow, so it needn't be nearer the real one than the gap without."], "caution": "The crystal's structure or ground state is in some doubt; see the notes after the results.", "structure": {"cell": {"a": 4.413, "c": 21.85}, "sites": [["Mg", "3a", 0, 0, 0], ["Zn", "3a", 0, 0, 0.4994], ["Te", "3a", 0, 0, 0.1277], ["Te", "3a", 0, 0, 0.6202]], "relaxed_in": "r²SCAN+rVV10", "starting_structure": "a calculated one from the Alexandria database"}, "values": {"static_permittivity": 8.88, "electronic_permittivity": 6.33, "ionic_permittivity": 2.55, "refractive_index": 2.51, "principal_refractive_indices": [2.48, 2.532, 2.532], "birefringence": 0.052, "reflectance_below_the_gap": 0.186, "electronic_polarisability_Å3_per_formula_unit": 18.8, "static_permittivity_tensor": [[9.04, 0, 0], [0, 9.04, 0], [0, 0, 8.55]], "electronic_permittivity_tensor": [[6.41, 0, 0], [0, 6.41, 0], [0, 0, 6.15]], "born_charges_e": [{"site": "Mg", "mean": 1.9, "tensor": [[1.79, 0, 0], [0, 1.79, 0], [0, 0, 2.12]]}, {"site": "Zn", "mean": 2.07, "tensor": [[2.18, 0, 0], [0, 2.18, 0], [0, 0, 1.84]]}, {"site": "Te1", "mean": -2.05, "tensor": [[-2.18, 0, 0], [0, -2.18, 0], [0, 0, -1.79]]}, {"site": "Te2", "mean": -1.92, "tensor": [[-1.79, 0, 0], [0, -1.79, 0], [0, 0, -2.17]]}], "infrared_active_frequencies_cm-1": [40, 130, 160, 175, 260, 270], "permittivity_that_each_adds": [0.01, 0.01, 1.1, 0.43, 0.64, 0.37], "other_optical_frequencies_cm-1": [], "highest_polar_longitudinal_frequency_cm-1": 296}, "ground_state": {"method": "r²SCAN+rVV10", "program": "dft", "energy_above_hull_meV_per_atom": 24, "magnetic_order": "none"}, "notes_on_the_results": {"notes": ["Of the 2.55 that the ions add to the mean permittivity, 1.10 comes from the vibration at 160 cm⁻¹ (kinetic energy 64% Zn and 36% Te), 0.64 from that at 260 cm⁻¹ (84% Mg and 16% Te) and 0.43 from that at 175 cm⁻¹ (73% Zn and 27% Te). The polar vibrations' mean frequency, weighted by what each adds and taken over inverse squares, is 188 cm⁻¹. That leaves out those under 160 cm⁻¹, which together add only 0.02.", "The lowest optical vibration's kinetic energy is 74% Te and 17% Zn, and the highest one's 92% Mg.", "The remaining notes are on the crystal's structure and ground state.", "Another structure of this formula, one from Alexandria in space group I-42d, lies 9 meV per atom below the crystal."]}, "run_times": {"this_property": ["r²SCAN+rVV10 finite-difference Γ-point phonons with their ground state (4 atoms, 108 k-points): 39 s on 4 vCPUs (AMD EPYC).", "r²SCAN DFPT permittivity and Born charges with their ground state (4 atoms, 108 k-points, 500-point k-mesh for the density and further k-points of its own for the field's response): 87 s on 4 vCPUs (AMD EPYC).", "Together these used 8.4 vCPU-minutes."]}}